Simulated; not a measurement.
{"formula": "LaHfB4", "space_group": "P6/mmm", "property": "electric field gradients and quadrupole couplings", "method": {"name": "r²SCAN", "program": "dft", "known_error": "In our tests on 74 crystals, 83 quadrupole couplings of various elements lay typically 10% from the measured ones, and within 25% four times in five, though small ones can be far off."}, "notes": ["The gradients are for atoms at rest. Vzz is the tensor's principal value of largest size. A coupling is the size of eQVzz/h, for the isotope's tabulated quadrupole moment Q (Stone, IAEA, INDC(NDS)-0833, 2021).", "Spin–orbit coupling is left out, which can move the gradients at and beside Hf. In our tests it moved some heavy elements' by next to nothing, and Bi's in Bi₂Se₃ by over half."], "caution": "Some of these results are doubtful; see the notes after them.", "structure": {"cell": {"a": 3.2, "c": 7.937}, "sites": [["La", "1a", 0, 0, 0], ["Hf", "1b", 0, 0, 0.5], ["B", "4h", "1/3", "2/3", 0.2867]], "relaxed_in": "r²SCAN", "starting_structure": "a calculated one from the Open Quantum Materials Database"}, "values": {"sites": {"La": {"Vzz_1e21_V_per_m2": -25.9, "asymmetry": 0.0, "isotope": "139La", "quadrupole_coupling_size_MHz": 129, "highest_NQR_line_MHz": 27.6}, "Hf": {"Vzz_1e21_V_per_m2": 9.84, "asymmetry": 0.0, "isotope": "177Hf", "quadrupole_coupling_size_MHz": 802, "highest_NQR_line_MHz": 172}, "B": {"Vzz_1e21_V_per_m2": 0.34, "asymmetry": 0.0, "Vzz_axis": "along c", "isotope": "11B", "quadrupole_coupling_size_MHz": 0.338, "highest_NQR_line_MHz": 0.169}}}, "ground_state": {"method": "r²SCAN", "program": "dft", "energy_above_hull_meV_per_atom": 91, "magnetic_order": "none"}, "notes_on_the_results": {"notes": ["By Löwdin's projections, B's p orbital along the axis of Vzz holds 0.86 electrons, and the two across it 0.84 each on average. These counts move charge from anions to cations, so they compare only between sites with like neighbours, and to about 0.03 electron. In our tests an imbalance of under 0.2 electron followed the gradient poorly.", "At La and Hf, a coarser mesh of k-points may change the gradient by up to a quarter, or by 0.04 × 10²¹ V/m² where it is small."]}, "run_times": {"this_property": ["r²SCAN single point with electric field gradients, 2 runs (6 atoms): 22 s (3,200 k-points) and 34 s (6,875 k-points) on 4 vCPUs (Intel Xeon).", "r²SCAN single point (6 atoms, 1,575 k-points): 14 s on 4 vCPUs (Intel Xeon).", "Together these used 4.7 vCPU-minutes."]}}